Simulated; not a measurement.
{"formula": "La2Ti2SiO9", "space_group": "C2/m", "property": "surface energy and band edges", "of": {"face": "(1 0 0)", "termination": "O, with La at 0.69 Å beneath it as cut"}, "method": {"name": "r²SCAN on a slab, with HSE06 for the band edges that are marked so", "program": "dft", "known_error": "In our tests on ten faces, ionisation energies were on average 0.4 eV off in HSE06 and 0.8 in r²SCAN, and up to 1.1 and 1.7 too low (MgO), and seven faces' affinities 0.3 and 0.4 eV off on average, and up to 0.9 and 1.2; the surface energy is untested."}, "notes": ["The band edges are the crystal's own, and leave out the face's states in the gap.", "The cut isn't flat, but goes round some atoms.", "The cut breaks 18.2 La–O (2.27 to 2.60 Å) bonds per nm², for the two new faces together.", "The slab is bare and stoichiometric. A learned potential (PET-OMat) chose its cut and starting positions, from which r²SCAN relaxed it, with its middle held. A reconstruction may have been missed.", "The remaining notes are on the crystal's structure and ground state.", "In a wide-gap oxide of Ti, V, Nb, Ta, Mo or W, the gap in r²SCAN is typically 0 to 15% below the measured edge of absorption, by our tests."], "structure": {"cell": {"a": 17.025, "b": 5.744, "c": 7.66, "beta": 111.09}, "sites": [["La", "4i", 0.1057, 0, 0.6947], ["La", "4i", 0.2114, 0, 0.3042], ["Ti", "4g", 0, 0.2412, 0], ["Ti", "4i", 0.4187, 0, 0.5523], ["Si", "4i", 0.3382, 0, 0.0208], ["O", "4h", 0, 0.2783, 0.5], ["O", "4i", 0.0242, 0, 0.1779], ["O", "4i", 0.2451, 0, 0.8695], ["O", "4i", 0.3463, 0, 0.2368], ["O", "4i", 0.4726, 0, 0.814], ["O", "8j", 0.1169, 0.2576, 0.0126], ["O", "8j", 0.1605, 0.2604, 0.4819]], "relaxed_in": "r²SCAN", "starting_structure": "a measured one from the Crystallography Open Database", "slab": {"atoms": 84, "thickness_A": 23.8, "surface_cell": {"a": 5.74, "b": 7.66, "gamma": 90.0}}}, "values": {"surface_energy_J_per_m2": 1.15, "ionisation_energy_eV": 6.53, "electron_affinity_eV": 3.43, "ionisation_energy_hse06_eV": 7.22, "electron_affinity_hse06_eV": 2.96, "gap_at_face_eV": 2.87, "filled_surface_states_above_valence_top_eV": 0.23, "tensile_surface_stress_averaged_over_directions_N_per_m": 1.2, "outer_atoms_move_out_from_slab_middle_A": {"O": -0.16}}, "ground_state": {"method": "r²SCAN", "program": "dft", "energy_above_hull_meV_per_atom": 0, "magnetic_order": "none"}, "run_times": {"this_property": ["The learned potential PET-OMat, first guess at the structure, which DFT may not use (28 atoms): 14 s on 4 vCPUs (Intel Xeon).", "The learned potential PET-OMat, screening and relaxations of candidate slabs, 3 runs (at most 128 atoms): from 3.4 min (1 face) to 20 min (16 faces) on 16 vCPUs, summing to 32 min.", "r²SCAN relaxation in a fixed cell (112 atoms, 4 k-points, cell with vacuum, 9 steps): 7.2 min on 16 vCPUs (Intel Xeon).", "r²SCAN single point (112 atoms, 6 k-points, cell with vacuum): 4 s on one H100 GPU.", "r²SCAN single point, 2 runs (28 atoms, 48 k-points): 33 to 53 s each on 4 vCPUs.", "r²SCAN relaxation in a fixed cell, 5 runs (cell with vacuum): from 37 s (56 atoms, 9 k-points, 9 steps) to 3.1 min (168 atoms, 4 k-points, 9 steps) on 16 vCPUs (AMD EPYC), summing to 8.7 min.", "r²SCAN single point, 9 runs: from 15 s (56 atoms, 6 k-points, cell with vacuum) to 99 s (168 atoms, 6 k-points, cell with vacuum) on 16 vCPUs (AMD EPYC), summing to 6.4 min.", "r²SCAN single point with band energies, 3 runs (cell with vacuum): from 85 s (84 atoms, 12 k-points, bands at 22 k-points) to 3.4 min (168 atoms, 6 k-points, bands at 17 k-points) on 16 vCPUs (AMD EPYC), summing to 8.3 min.", "r²SCAN single point with band energies, 2 runs (28 atoms, bands at 1 k-point): 14 s (16 k-points) and 20 s (30 k-points) on 4 vCPUs (AMD EPYC).", "HSE06 single point with band energies (28 atoms, 16 k-points, bands at 2 k-points): 25 s on 16 vCPUs (AMD EPYC).", "HSE06 single point, 3 runs (cell with vacuum): from 53 s (56 atoms, 6 k-points) to 2.5 min (112 atoms, 2 k-points) on 16 vCPUs (AMD EPYC), summing to 5.7 min.", "Together these used 18 vCPU-hours and 4 s of an H100.", "These runs were for 3 cuts of its faces together."]}}